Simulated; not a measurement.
{"formula": "Zr2Se3S3", "space_group": "Pm", "property": "one free layer's structure and bands, and the energy to peel it off the crystal", "method": {"name": "r²SCAN+rVV10, with HSE06 for the gap that is marked so", "program": "dft", "known_error": "In our tests its exfoliation energies lay within the wide scatter of measurements for three crystals and 35% under the one measurement for a fourth, the gaps of 11 monolayers were on average a fifth narrower than tunnelling spectra give on a substrate (which itself narrows them), and the ionisation energies of three dichalcogenides were within 0.15 eV of the usual values on a substrate, so that with the narrow gaps their affinities came out 0.4 to 0.6 eV too large, while wide-gap BN's ionisation energy was 1.5 eV too small. Those tests were all without HSE06."}, "notes": ["The layer is polar, so its ionisation energies and affinities are for its lower face and then its upper one, by the heights in its structure.", "The layer's values leave out spin–orbit coupling.", "The shortest contact between the crystal's layers is Se–S.", "The layer was relaxed with about 14 Å of vacuum between its images, keeping its symmetry, and wasn't tested for distortions or unstable vibrations. Its cell is converged to about 0.3% by its stress, with any steps made between relaxations in fixed cells.", "The space group and the ground state are the bulk crystal's, as are the sizes of the errors in the later notes, though their warnings about the method hold for the layer too."], "caution": "Some of these results are doubtful; see the notes after them.", "values": {"exfoliation_energy_meV_per_Å2": 18.8, "exfoliation_energy_meV_per_atom": 47, "exfoliation_energy_from_a_better_stacking_meV_per_Å2": 19.2, "layer_band_gap_eV": 0.95, "layer_gap_is_direct": true, "layer_valence_top_at": "Γ", "layer_conduction_bottom_at": "Γ", "layer_band_gap_hse06_eV": 1.34, "layer_ionisation_energy_eV": [5.64, 5.51], "layer_electron_affinity_eV": [4.69, 4.57], "layer_step_in_vacuum_level_eV": 0.13, "layer_magnetic_order": "none", "layer_thickness_between_outermost_nuclei_Å": 6.24, "layer_strain_when_freed_percent": 0.0, "layer_spacing_in_the_crystal_Å": 9.25, "shortest_contact_between_layers_Å": 3.66}, "structure": {"free_layer": {"layer_group_in_its_standard_setting": "pm11", "cell": {"a": 3.707, "b": 5.344, "gamma": 90.0}, "columns": ["element", "x", "y", "height_Å"], "atoms": [["Zr", 0.0, 0.0012, -1.592], ["Zr", 0.5, 0.4992, 1.389], ["Se", 0.0, 0.5017, -0.626], ["Se", 0.5, 0.9995, 0.42], ["Se", 0.0, 0.7013, 3.121], ["S", 0.5, 0.1953, -3.121], ["S", 0.5, 0.8067, -3.118], ["S", 0.0, 0.2887, 2.829]], "relaxed_in": "r²SCAN+rVV10"}, "bulk_crystal": {"cell": {"a": 5.344, "b": 3.707, "c": 9.338, "beta": 97.82}, "sites": [["Zr", "1a", 0, 0, 0], ["Zr", "1b", 0.4259, 0.5, 0.6782], ["Se", "1a", 0.1746, 0, 0.495], ["Se", "1a", 0.4753, 0, 0.8962], ["Se", "1b", 0.9498, 0.5, 0.7826], ["S", "1a", 0.5941, 0, 0.5193], ["S", "1b", 0.2358, 0.5, 0.1633], ["S", "1b", 0.8482, 0.5, 0.1671]], "relaxed_in": "r²SCAN+rVV10", "starting_structure": "a calculated one from the Materials Project"}}, "ground_state": {"method": "r²SCAN+rVV10", "program": "dft", "energy_above_hull_meV_per_atom": 50, "magnetic_order": "none"}, "notes_on_the_results": {"notes": ["By an estimate from runs of rigid layers, the crystal would gain 0.5 meV/Å² by sliding its layers to another stacking.", "Where the edges lie is less sure than the gap, since other valleys may come close.", "In HSE06, by the DFT code, at the same positions and without spin–orbit coupling or a dipole correction, the layer's gap is 1.34 eV, direct or nearly so. The crystal's gap in HSE06 is 1.27 eV.", "The remaining notes are on the crystal's structure and ground state.", "At its size, the gap in r²SCAN+rVV10 is typically 20 to 40% too narrow, by our tests, and can be under half the real one."]}, "run_times": {"this_property": ["r²SCAN+rVV10 single point, 6 runs (8 atoms): from 16 s (54 k-points, cell with vacuum) to 28 s (216 k-points) on 4 vCPUs (AMD EPYC), summing to 2.2 min.", "r²SCAN+rVV10 single point (8 atoms, 216 k-points): 14 s on 16 vCPUs (AMD EPYC).", "r²SCAN+rVV10 relaxation in a fixed cell, 3 runs (8 atoms, 54 k-points, cell with vacuum, 5 steps): 12 to 15 s each on 16 vCPUs (AMD EPYC), summing to 39 s.", "r²SCAN+rVV10 single point with band energies (8 atoms, 54 k-points, bands at 99 k-points, cell with vacuum): 20 s on 16 vCPUs (AMD EPYC).", "r²SCAN+rVV10 single point with band energies (8 atoms, 54 k-points, bands at 10 k-points, cell with vacuum): 23 s on 4 vCPUs (AMD EPYC).", "HSE06 single point with band energies (8 atoms, 50 k-points, bands at 4 k-points): 31 s on 32 vCPUs (AMD EPYC).", "HSE06 single point with band energies (8 atoms, 80 k-points, bands at 2 k-points): 32 s on 16 vCPUs (AMD EPYC).", "Together these used 55 vCPU-minutes."]}}